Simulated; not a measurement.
{"formula": "CsErZnSe3", "space_group": "Cmcm", "property": "point defect", "of": {"defect": "Ba on Cs's site"}, "method": {"name": "HSE06 supercell at one k-point, with the atoms held where r²SCAN+rVV10 left them after a search in PBEsol, and corrected for its size", "program": "VASP 6.6.1, with our DFT code for the band gap and the permittivities, and pydefect 0.10.1 for the correction"}, "notes": ["Charges from +1 to −1 were calculated, in a supercell of 48 atoms whose images lie 10.0 Å apart. There, at one mean-value k-point, away from Γ, VASP relaxed eleven defect structures with PBEsol, and then, with r²SCAN+rVV10, the best at each charge that the defect held. A relaxation stops, often at its first step in the second functional, once it is predicted to gain under 4 meV more in the first or 8 meV in the second, and that gain is counted. One that runs out of steps may have up to 50 meV left. The size correction (after Kumagai and Oba) uses a static permittivity of 6.7 to 12.3 by axis.", "This Ba has its usual valence at a charge of +1, so at −1 the last electrons may be trapped on the host's atoms beside it. Only the nearest neighbours are listed, so longer bonds may be left out.", "The remaining notes are on the crystal's structure and ground state.", "Er is calculated as trivalent, with its 4f electrons held in the core, so their moment and levels are left out. Its PAW file is pslibrary's, regenerated with an added f projector that was set by agreement with VASP.", "The gap in r²SCAN+rVV10 is usually too narrow, but the 4f levels that are left out, above all Pr's and Tb's, can really lie inside a wide gap, and make the real one narrower still."], "caution": "Some of these results are doubtful; see the notes after them.", "structure": {"cell": {"a": 4.092, "b": 15.799, "c": 10.8}, "sites": [["Cs", "4c", 0, 0.2587, 0.25], ["Er", "4a", 0, 0, 0], ["Zn", "4c", 0, 0.5407, 0.25], ["Se", "4c", 0, 0.946, 0.25], ["Se", "8f", 0, 0.3817, 0.5564]], "relaxed_in": "r²SCAN+rVV10", "starting_structure": "a measured one from the Crystallography Open Database"}, "values": {"host_band_gap_eV": 3.05, "stable_charges": [1, -1], "transition_levels": [{"charges": "+1/-1", "above_valence_band_eV": 2.83, "below_conduction_band_eV": 0.22}]}, "ground_state": {"method": "r²SCAN+rVV10", "program": "our DFT code", "energy_above_hull_meV_per_atom": 0, "magnetic_order_without_4f_moments": "none"}, "notes_on_the_results": {"notes": ["VASP then ran HSE06 on two of the defect's structures and on the perfect cell, with the atoms held. Those are the states that were stable in r²SCAN or might become so, and the hybrid hasn't tested any other charge. The valence-band top is the perfect cell's highest level, moved by r²SCAN's step from its k-point to the true top, and the gap of 3.0 eV is HSE06's by our DFT code. The 4f electrons of Er are held in the core, so any band edge, level or trapping that they would bring is left out.", "As the Fermi level rises through the gap, the defect's charge goes from +1 to −1. (+1/−1) lies 2.83 eV above the valence-band top and 0.22 eV below the conduction-band bottom. It takes more than one electron at once (negative U), and there the charge 0 lies 0.15 eV higher by a hydrogen-like estimate.", "Counting from the valence-band top, the study from r²SCAN+rVV10's energies, in the same gap, has (+1/−1) at 2.71 eV.", "At a charge of +1, it has 8 Se at 3.46 to 3.90 Å, 2 Zn at 3.87 to 3.94 Å and 2 Cs at 4.21 to 4.24 Å, where Cs had 8 Se at 3.60 to 3.84 Å, 2 Zn at 4.00 Å and 2 Cs at 4.09 Å. At a charge of −1, it has 5 Se at 3.13 to 3.40 Å, 2 Zn at 3.66 Å and 1 Cs at 4.17 Å, where Cs had 8 Se at 3.60 to 3.84 Å, 2 Zn at 4.00 Å and 2 Cs at 4.09 Å (of which 1 Cs is now 4.31 Å away and 3 Se are now 3.94 to 4.14 Å away), and lies 0.5 Å off the site, and one Se atom has moved 1.0 Å towards the defect's site.", "At a charge of −1 the extra electrons spread widely from each of the search's usual starting structures that settled in PBEsol, whose conduction band lies too low. So four distorted starting structures were relaxed again at a k-point where that band lies 0.45 eV higher. The lowest structure that kept those electrons localised was relaxed in r²SCAN+rVV10 at the usual k-point, and kept them there too.", "HSE06 often makes so wide a gap too narrow, by a few tenths of an eV or, in the widest, by over 2 eV, so levels may lie further from one edge or both than is given, and one just inside the true gap may be missed."], "on_the_method": {"known_error": "Twenty donors' levels were 0.13 eV from measured ones on average, but the eight deeper than 0.1 eV were 0.3 off and the worst 1.2."}}, "run_times": {"this_property": ["Our DFT code, r²SCAN single point, 2 runs (12 atoms): 16 s (48 k-points) and 25 s (120 k-points) on 4 vCPUs (Intel Xeon).", "Our DFT code, r²SCAN single point with band energies (12 atoms, 48 k-points, bands at 49 k-points): 9 s on 16 vCPUs (AMD EPYC).", "Our DFT code, r²SCAN single point with band energies (12 atoms, 48 k-points, bands at 8 k-points): 17 s on 4 vCPUs (Intel Xeon).", "Our DFT code, HSE06 single point with band energies (12 atoms, 48 k-points, bands at 1 k-point): 5.4 min on 16 vCPUs (Intel Xeon).", "Our DFT code, r²SCAN single point with band energies (12 atoms, 81 k-points, bands at 4 k-points): 59 s on 4 vCPUs (Intel Xeon).", "Our DFT code, r²SCAN DFPT Γ-point phonons, permittivity and Born charges with their ground state (12 atoms, 81 k-points, 768-point k-mesh for the field's response in a reduced basis): 32 min on 16 vCPUs (Intel Xeon).", "pydefect, finite-size charge corrections, 13 runs: 2 to 4 s each on 4 vCPUs (AMD EPYC), summing to 33 s.", "Its runs, timed or not, include those on the perfect crystal, and the semilocal search for the defect's structures."]}}